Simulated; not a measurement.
{"layers_of": "NH3", "formula": "H3N", "series": "Only the coverage changes.", "face": "γ-TiAl(110)", "about": "Part of a network of reactions for the thermal atomic layer deposition of TiAl on itself. The slab was cut from the crystal at rev-vdW-DF2's lattice (a = 2.808, c = 4.064 Å), and is 8.4 Å thick, with its lowest 57% of atoms held and Al outermost. Its indices are those of the usual four-atom cell, whose a is √2 times that one. In rev-vdW-DF2 it had the lowest surface energy, by only 1 to 3%, of 8 endings of 5 low-index faces that aren't polar, each in its smallest cell, at chemical potentials midway between those of the film's equilibria with its two neighbouring solids. In rev-vdW-DF2's tests of this slab with Cl, CO and an adatom, a finer k-mesh than the energies' moved an energy of adsorption by up to 0.02 eV (1.3%), a wider cell (where the site was the same) by 0.02 eV (1.4%), and more held layers by 0.09 eV (6.0%), where the percentages are of those energies' mean size. The film is taken to be this form of the crystal, though it may grow in another, or be amorphous. The clean slab has no moment in rev-vdW-DF2, but r²SCAN+rVV10 has a magnetic state that is 5 meV an atom lower, which isn't used.", "method": "Plane-wave PAW DFT in our DFT code. rev-vdW-DF2 made the structures and vibrations, from starts that learned potentials proposed, and r²SCAN+rVV10, optB88-vdW and RPBE are single points on those structures. optB88-vdW is close kin to rev-vdW-DF2, so their agreement shows little. RPBE has no dispersion, so it binds large fragments too weakly, to the slab and to each other. A star marks what is adsorbed. Energies are electronic, with no zero-point energy unless they say so. PET-MAD ran with D3 dispersion. The slab is Al48Ti36, with its lowest 48 atoms held, in a cell of 1.37 nm² by 25 Å, with a dipole correction. Its k-mesh is 2×2 shifted for structures and 3×3 for energies, which are extrapolated from a Gaussian smearing of 0.2 eV. Each energy had a search for lower electronic states. rev-vdW-DF2's also tested for a magnet, and the other methods have spin only where it found one. Each layer is the lowest that was found with every copy whole and touching the slab, and with no atom of the slab over about 1.8 Å from its site. It has to repeat with the cell, so an order that doesn't fit is missed. Copies may not come within bonding distance, of about 1.25 single bonds, except by metal, Si or B atoms, or as bare P. Nothing here tests a layer against breaking up, or against a compound of the film.", "known_errors": ["Against 9 binding energies of H, O and small molecules on Ru, Rh and Ir, derived from measurements, the mean absolute error was 0.33 eV (29% of the mean size) in rev-vdW-DF2, 0.49 (43%) in r²SCAN+rVV10, 0.33 (29%) in optB88-vdW and 0.29 (25%) in RPBE. In rev-vdW-DF2, all of them were too strong. RPBE's error is mostly that of NH₃ and two alkanes, which it binds too weakly or not at all. In rev-vdW-DF2, 7 differences between them of over 0.2 eV (0.61 on average) were 25% off, and 100% had the right sign. So rev-vdW-DF2 missed our pass mark (0.2 eV and 25%, with differences under 50% off and 85% right in sign). Trends between faces are barely tested. No measured case had a halogen, a precursor or a large ligand, or was on Mo or a compound.", "Against the 7 densest layers seen in vacuum on Ru and Rh, the mean absolute error was 0.10 of a layer (17% of the mean size) in rev-vdW-DF2, 0.14 (23%) in r²SCAN+rVV10, 0.10 (17%) in optB88-vdW and 0.08 (14%) in RPBE. Ours end where one more molecule binds by under 30 kT, partly at assumed temperatures, and Cl's and Br's were 56% and 31% too dense in rev-vdW-DF2, though slow sticking may limit the measured ones. Against 2 measured falls of binding with coverage on Ru, the mean absolute error was 0.18 eV (41% of the mean size) in rev-vdW-DF2, 0.15 (34%) in r²SCAN+rVV10, 0.18 (40%) in optB88-vdW and 0.07 (16%) in RPBE. So rev-vdW-DF2 met our pass mark (20% in the layers, and 0.2 eV and 50% in the falls). No measured case was of a large ligand, or on Mo or a compound.", "For 42 random fragments and faces, a search twice as long from another seed differed by 0.010 eV a copy on average over 216 counts (4% of their mean change with coverage), and 0.24 at worst, where no atom of the slab had moved by over 0.8 Å. Where one had, it was 0.037 eV a copy on average over 69 counts (11% of their mean change with coverage), and 0.23 at worst.", "In 54 random cases with no spin in the narrower cells, VASP's r²SCAN+rVV10 gave the changes in a copy's mean energy with coverage within 0.011 eV of this program's on average (2.4% of their mean size), and 0.05 eV at worst."], "search": "At each count the learned potential PET-MAD began 64 to 96 relaxations, of ordered and random arrangements and of changes to the lowest. Another learned potential also ranked the lowest, with short anneals. DFT relaxed up to 4 of each count, and a lower one may exist.", "reaction": "NH3(g) → NH3*", "how_to_read": "A further copy's energy is the mean for those added since the row before. Structures have z from the clean slab's highest atom, and leave out H. Distances between copies leave out H. Only the last listed copy vibrates, with everything else still, and it needn't be a typical one.", "clean_face_in_rev-vdW-DF2": {"sides_Å": [[12.19, 0.0], [-4.06, 11.23]], "repeats_of_its_smallest_cell": 12, "work_function_eV": 4.29, "highest_atoms_Å": "Ti 6.10 0.00 -1.32; Ti 2.03 0.00 -1.32; Ti 10.16 0.00 -1.32; Ti 6.09 2.81 -1.32; Ti 2.03 2.81 -1.32; Ti 10.16 2.81 -1.32; Ti 6.09 5.62 -1.32; Ti 2.03 5.62 -1.32; Ti -2.03 5.62 -1.32; Ti 6.09 8.43 -1.32; Ti 2.03 8.43 -1.32; Ti -2.03 8.42 -1.32; Al 8.13 1.40 0.00; Al 4.06 1.40 0.00; Al 0.00 1.40 0.00; Al 8.13 4.21 0.00; Al 4.06 4.21 0.00; Al 0.00 4.21 0.00; Al 8.13 7.02 0.00; Al 4.06 7.02 0.00; Al 0.00 7.02 0.00; Al 8.13 9.83 0.00; Al 4.06 9.83 0.00; Al 0.00 9.83 0.00"}, "layers": [{"copies": 1, "per_nm²": 0.7, "each_further_copy_eV": {"rev-vdW-DF2": -0.88, "r²SCAN+rVV10": -0.99, "optB88-vdW": -0.88, "RPBE": -0.58, "range": "0.41 eV, 49% of their mean size (0.11 eV without RPBE)", "signs": "agree"}, "in_rev-vdW-DF2": {"copies_by_their_bonds": {"N to 1 Al": 1}, "bonds_to_the_slab_Å": {"N–Al": "2.09"}, "mean_bader_charge_e": -0.06, "work_function_eV": 3.58, "largest_move_of_a_slab_atom_Å": 0.13, "the_last_copy's_wavenumbers_cm-1": "17i 56 117 298 571 573 1188 1581 1582 3297 3415 3421", "structure_Å": "N 12.23 1.43 2.22"}}, {"copies": 4, "per_nm²": 2.9, "each_further_copy_eV": {"rev-vdW-DF2": -0.68, "r²SCAN+rVV10": -0.75, "optB88-vdW": -0.68, "RPBE": -0.35, "range": "0.40 eV, 65% of their mean size (0.07 eV without RPBE)", "signs": "agree"}, "mean_of_all_copies_eV": {"rev-vdW-DF2": -0.73, "r²SCAN+rVV10": -0.81, "optB88-vdW": -0.73, "RPBE": -0.41}, "in_rev-vdW-DF2": {"copies_by_their_bonds": {"N to 1 Al": 4}, "bonds_to_the_slab_Å": {"N–Al": "2.10"}, "to_the_nearest_other_copy_Å": "4.97 to 4.98", "mean_bader_charge_e": -0.11, "work_function_eV": 2.22, "largest_move_of_a_slab_atom_Å": 0.1, "the_last_copy's_wavenumbers_cm-1": "68 72 117 282 552 564 1137 1555 1575 3261 3380 3413", "structure_Å": "N 0.46 9.86 2.15; N 3.61 4.18 2.15; N 8.58 4.25 2.15; N 7.67 9.79 2.15"}}, {"copies": 6, "per_nm²": 4.4, "each_further_copy_eV": {"rev-vdW-DF2": -0.38, "r²SCAN+rVV10": -0.39, "optB88-vdW": -0.39, "RPBE": 0.0, "range": "0.39 eV, 134% of their mean size (0.01 eV without RPBE)", "signs": "too near zero to tell"}, "mean_of_all_copies_eV": {"rev-vdW-DF2": -0.61, "r²SCAN+rVV10": -0.67, "optB88-vdW": -0.61, "RPBE": -0.27}, "in_rev-vdW-DF2": {"copies_by_their_bonds": {"N to 1 Al": 6}, "bonds_to_the_slab_Å": {"N–Al": "2.13"}, "to_the_nearest_other_copy_Å": "4.06", "mean_bader_charge_e": -0.16, "work_function_eV": 1.94, "largest_move_of_a_slab_atom_Å": 0.09, "the_last_copy's_wavenumbers_cm-1": "81 83 134 256 544 561 1106 1541 1561 3228 3358 3375", "structure_Å": "N 4.71 7.03 2.12; N 3.42 1.40 2.12; N 0.64 7.03 2.12; N 8.77 7.01 2.12; N -0.65 1.40 2.12; N 7.48 1.40 2.12"}}, {"copies": 8, "per_nm²": 5.8, "each_further_copy_eV": {"rev-vdW-DF2": -0.24, "r²SCAN+rVV10": -0.21, "optB88-vdW": -0.25, "RPBE": 0.2, "range": "0.45 eV, 200% of their mean size (0.04 eV without RPBE)", "signs": "differ, but only by RPBE's"}, "mean_of_all_copies_eV": {"rev-vdW-DF2": -0.52, "r²SCAN+rVV10": -0.55, "optB88-vdW": -0.52, "RPBE": -0.15}, "in_rev-vdW-DF2": {"copies_by_their_bonds": {"N to 1 Al": 8}, "bonds_to_the_slab_Å": {"N–Al": "2.12 to 2.21"}, "to_the_nearest_other_copy_Å": "3.19 to 4.13", "mean_bader_charge_e": -0.19, "work_function_eV": 2.06, "largest_move_of_a_slab_atom_Å": 0.09, "the_last_copy's_wavenumbers_cm-1": "114 135 196 208 509 521 1099 1518 1565 3172 3302 3318", "structure_Å": "N 3.48 4.31 2.14; N 3.67 9.81 2.16; N 8.61 4.16 2.16; N -3.19 9.76 2.07; N 0.38 7.03 2.16; N 4.64 1.31 2.14; N 11.70 1.46 2.16; N 7.25 7.09 2.07"}}, {"copies": 9, "per_nm²": 6.6, "each_further_copy_eV": {"rev-vdW-DF2": 0.11, "r²SCAN+rVV10": 0.2, "optB88-vdW": 0.08, "RPBE": 0.54, "range": "0.46 eV, 198% of their mean size (0.12 eV without RPBE)", "signs": "agree"}, "mean_of_all_copies_eV": {"rev-vdW-DF2": -0.45, "r²SCAN+rVV10": -0.47, "optB88-vdW": -0.46, "RPBE": -0.07}, "in_rev-vdW-DF2": {"copies_by_their_bonds": {"N to 1 Al": 9}, "bonds_to_the_slab_Å": {"N–Al": "2.19 to 2.22"}, "to_the_nearest_other_copy_Å": "3.38", "mean_bader_charge_e": -0.2, "work_function_eV": 2.15, "largest_move_of_a_slab_atom_Å": 0.1, "the_last_copy's_wavenumbers_cm-1": "94 117 147 208 492 522 1112 1538 1557 3197 3316 3348", "structure_Å": "N 0.47 7.34 2.20; N 8.60 7.34 2.20; N 4.54 7.35 2.20; N 11.40 4.21 2.15; N 7.34 4.21 2.15; N 3.28 4.21 2.15; N 0.48 1.08 2.20; N 8.61 1.08 2.20; N 4.54 1.08 2.20"}}], "denser_layers": "With 10 copies PET-MAD's relaxations left no such layer: a copy rose out of contact with the slab (64 starts). DFT didn't try that count. So the last row is where the search ended, and a real layer may saturate before or after it.", "whether_the_methods_agree_on_further_copies": {"margin_eV": 0.05, "on_each_member's_sign": {"agree": 3, "disagree": 1, "too_close_to_tell": 1}, "on_each_pair's_order": {"agree": 10, "disagree": 0}}, "at_equilibrium": {"about": "Which of these counts, or none, has the lowest free energy under 10 Pa of NH3 as an ideal gas. Every copy is given the last one's harmonic vibrations, or the nearest row's where that copy isn't bound as most are, with modes under 50 cm⁻¹ raised to that. The entropy of their arrangement is left out, so it's rough, and it says nothing of how fast the layer forms, or of whether it reacts instead.", "°C": [200, 300, 400], "copies": {"rev-vdW-DF2": [0, 0, 0], "r²SCAN+rVV10": [0, 0, 0], "optB88-vdW": [0, 0, 0], "RPBE": [0, 0, 0]}, "the_next_lowest_in_rev-vdW-DF2": ["1, at +0.21 eV a cell", "1, at +0.42 eV a cell", "1, at +0.62 eV a cell"]}, "doubts": ["Some of these results are doubtful; see the notes after them."], "notes_on_the_results": {"doubts": ["The layer of 9 had the program's warning on its electronic state: density in vacuum."]}, "run_times": ["a search for a fragment's layers with the learned potential PET-MAD (132 atoms): 3,317 s on 16 vCPUs (AMD EPYC).", "anneals by molecular dynamics, and relaxations with a learned potential, and not DFT, 5 runs (88 to 120 atoms): 89 to 117 s each on one shared H100.", "relaxations with a learned potential, and not DFT, 5 runs (88 to 120 atoms): 1 to 3 s each on one shared H100.", "rev-vdW-DF2 relaxation of a slab in our DFT code, 16 runs (84 to 120 atoms): 24 to 219 s each on 16 vCPUs (AMD EPYC).", "rev-vdW-DF2 single point on a slab in our DFT code, with a search for lower electronic states, 7 runs (84 to 120 atoms): 22 to 550 s each on 16 vCPUs (AMD EPYC, Intel Xeon).", "r²SCAN+rVV10 single point on a slab in our DFT code, with a search for lower electronic states, 6 runs (84 to 120 atoms): 85 to 293 s each on 16 vCPUs (AMD EPYC).", "optB88-vdW single point on a slab in our DFT code, with a search for lower electronic states, 6 runs (84 to 120 atoms): 35 to 78 s each on 16 vCPUs (AMD EPYC, Intel Xeon).", "RPBE single point on a slab in our DFT code, with a search for lower electronic states, 6 runs (84 to 120 atoms): 26 to 71 s each on 16 vCPUs (AMD EPYC).", "rev-vdW-DF2 force constants of an adsorbate by finite differences in our DFT code, 5 runs (88 to 120 atoms): 306 to 488 s each on 16 vCPUs (AMD EPYC)."]}